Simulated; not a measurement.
{"formula": "Sr2Ca3Ga5Si5", "space_group": "P-6m2", "property": "orbital make-up of the electronic states", "method": {"name": "r²SCAN, with Löwdin's projections of the states", "program": "our DFT code", "known_error": "In our tests on 61 crystals, our DFT code and VASP agreed within 0.05 eV on a centre and 1 point on a share nine times in ten, but another choice of orbitals often changes a share by 10 to 60% of itself, and typically moves a centre by 0.1 eV, or by 0.3 for an early metal's d and 0.7 for a metal's p."}, "notes": ["Our DFT code projects the states on free atoms' orbitals, made orthogonal by Löwdin's method, and our own script averages over energy, so counts and shares are approximate.", "A shell's centre is the mean energy of the middle 80% of its filled states, over all its element's atoms, and its marks are the means around their 10% and 90% points. Its count includes its share of the bonds, so a formally empty shell has one too.", "Energies are from the Fermi level, and states are counted down to −17 eV. A shell may have gaps between its marks, so its centre is a mean and needn't be a level. Weight in a distant band can pull a mark far out, and the centre too.", "Densities of states are of both spins, and are converged to about 5%, except beside narrow peaks and in dips. Those at the Fermi level are averaged over about 0.1 eV, so beside a steep edge they take in its tail.", "The rest of the states lies in shells that aren't named, such as most elements' outer s, or in no orbital, as between the atoms. Most metals' empty p shells aren't projected on, so their neighbours' counts and shares take in part of that weight.", "The empty d shells of Sr and Ca are projected on for the shares, and not for the counts.", "The d shells of Sr and Ca are wide enough to take in part of the neighbours' states, so their weight at the Fermi level can be too high."], "values": {"filled_shells": {"Ga 4s": {"electrons_per_atom": 1.1, "centre_eV": -7.68, "lower_mark_eV": -10.4, "upper_mark_eV": -3.7}, "Ga 4p": {"electrons_per_atom": 2.6, "centre_eV": -3.51, "lower_mark_eV": -8.6, "upper_mark_eV": -0.9}, "Si 3p": {"electrons_per_atom": 3.3, "centre_eV": -3.22, "lower_mark_eV": -7.1, "upper_mark_eV": -1.3}}, "states_at_the_fermi_level_per_eV_per_atom": 0.4, "mean_states_per_eV_per_atom_in_ranges_from_the_fermi_level": {"−1.5 to 0 eV": 0.24, "−0.3 to 0 eV": 0.32, "0 to 0.3 eV": 0.36, "0 to 1.5 eV": 0.38}, "shares_at_the_fermi_level_percent": {"Ca 3d": 25, "Ga 4p": 24, "Sr 4d": 24, "Si 3p": 15, "Ga 4s": 3, "the rest": 10}, "states_at_the_fermi_level_per_eV_per_atom_of_its_element": {"Sr 4d": 0.71, "Ca 3d": 0.5, "Ga 4s": 0.033, "Ga 4p": 0.29, "Si 3p": 0.18}}, "structure": {"cell": {"a": 4.138, "c": 22.685}, "sites": [["Sr", "2g", 0, 0, 0.2013], ["Ca", "1a", 0, 0, 0], ["Ca", "2g", 0, 0, 0.4036], ["Ga", "1d", "1/3", "2/3", 0.5], ["Ga", "2h", "1/3", "2/3", 0.3162], ["Ga", "2i", "2/3", "1/3", 0.0841], ["Si", "1f", "2/3", "1/3", 0.5], ["Si", "2h", "1/3", "2/3", 0.104], ["Si", "2i", "2/3", "1/3", 0.3002]], "relaxed_in": "r²SCAN", "starting_structure": "a calculated one, made by putting other elements into a structure from the Materials Project or the Crystallography Open Database and relaxing it with the learned potential PET-OMat"}, "ground_state": {"method": "r²SCAN", "program": "our DFT code", "energy_above_hull_meV_per_atom": 2, "magnetic_order": "none"}, "notes_on_the_results": {"notes": ["Within 1.5 eV of the Fermi level the density of states, per eV and atom and averaged over about 0.1 eV, is highest (0.56) at the upper end of that range. Within 1.5 eV of the Fermi level it is lowest (0.15) at −1.00 eV."]}, "run_times": {"this_property": ["Our DFT code, r²SCAN single point with density of states, 2 runs (15 atoms, 300 k-points, 972-point k-mesh for the density of states): 38 to 49 s each on 16 vCPUs (AMD EPYC).", "Of these, the runs added for the analysis of the shells (methods run: r²SCAN) used 10 vCPU-minutes.", "Of these, the runs added for the analysis of the Fermi level (methods run: r²SCAN) used 13 vCPU-minutes.", "A calculation may also rest on runs that weren't added for it."]}}